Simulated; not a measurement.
{"material": "amorphous Al₄₂Ba₃₅Si₂₃ oxide", "family": "silicate glasses and oxynitrides", "design": {"base": "Al", "second": "Si", "second_percent": 23, "third": "Ba", "third_percent": 35, "fourth": null, "fourth_percent": 0, "nitrogen": 0}, "nominal_atomic_percent": {"Al": 17.21, "Ba": 14.34, "O": 59.02, "Si": 9.43}, "method": "One cell of this glass, which learned potentials quenched from the melt and DFT then relaxed. One cell's values scatter about the glass's. Springs kept the hot anions from pairing. So fast a quench leaves more disorder than a real glass has, and the composition may really crystallise or unmix. VASP then calculated the cells in r²SCAN+rVV10 at one k-point, without spin. A cell counts as relaxed if no force is over 0.15 eV/Å. A learned potential proposes how the ions follow a strain or a field, and directions in which it slides are pinned. That can leave one cell's modulus a fifth too high. The moduli are Voigt's averages, an upper bound. Neighbours are counted within 1.32 times the cation's usual distance to its three nearest anions, and their means are over the cations. The mean bond length averages each kind of bond's median. The formation energy is from the elements' crystals and molecules, whose runs had their own cutoff and k-meshes, with no correction. The electrons' responses are plain r²SCAN's. The spectrum is of independent electrons on a finer mesh, with the empty bands raised by HSE06's shift. Tauc's line is fitted where α is 30,000 to 200,000 per cm, and no gap is given where it ends well below the cells' lowest transitions. The index is at 633 nm, from ε∞ in a finite field, with that spectrum's dispersion.", "check_against_measurements": {"summary": "Against measurements on dense films and bulk glasses of oxides and oxynitrides, this method's mean error, and its root-mean-square error in a change, were: density 1% low and 5% (45 cases); Young's modulus 18% low and 21% (29 cases); index 1% high and 3% (34 cases); dielectric constant κ 3% low and 37% (76 cases); Tauc gap 13% low and 23% (31 cases, and 1 with no value). Over amorphous materials of all sorts, they were 1% high and 2% for 50 bond lengths, and 1% high and 13% for 53 coordination numbers. No formation energy or thermal conductivity was compared.", "properties": {"density": {"bar": "met", "least_change_taken_as_resolved": "12%"}, "Young's modulus": {"bar": "missed, with an error in a change of 21% (23% among films), against a bar of 11% and 64% for predicting no change", "least_change_taken_as_resolved": "26%"}, "refractive index": {"bar": "missed, with an error in a change of 4.1% among films, against a bar of 3.5% and 19% for predicting no change", "least_change_taken_as_resolved": "7%"}, "dielectric constant κ": {"bar": "missed, with an error in a change of 37% (45% among films), against a bar of 15% and 90% for predicting no change", "least_change_taken_as_resolved": "45%"}, "Tauc gap": {"bar": "missed, with an error in a change of 23%, against a bar of 9% and 39% for predicting no change", "least_change_taken_as_resolved": "26%"}, "mean bond length": {"bar": "missed, with an error in a change of 2.7% among films, against a bar of 2% and 22% for predicting no change", "least_change_taken_as_resolved": "4%"}, "mean coordination number": {"bar": "missed, with an error in a change of 13% (15% among films), against a bar of 10% and 69% for predicting no change", "least_change_taken_as_resolved": "17%"}}}, "atoms_in_the_cell": {"Al": 18, "Ba": 15, "O": 60, "Si": 9}, "density_g_per_cm3": 3.888, "youngs_modulus_gpa": 62.609, "mean_coordination": 5.143, "mean_bond_length_angstrom": 2.248, "formation_energy_ev_per_atom": -3.235, "static_dielectric_constant": 10.425, "refractive_index": 1.668, "tauc_gap_ev": 5.507, "bulk_modulus_gpa": 44.328, "shear_modulus_gpa": 24.754, "electronic_dielectric_constant": 2.73, "hse06_gap_between_levels_at_gamma_ev": 4.538, "failures": [], "structure_from_the_learned_potential": {"cubic_cell_side_angstrom": 11.74, "positions_angstrom": {"Al": [[7.608, 1.982, 10.663], [5.586, 3.267, 0.748], [0.575, 5.366, 10.877], [1.104, 8.909, 6.811], [9.685, 8.271, 6.47], [8.215, 7.058, 3.922], [0.365, 2.606, 9.585], [6.137, 9.105, 3.093], [0.686, 11.711, 6.374], [7.841, 5.838, 1.04], [4.064, 7.796, 5.557], [10.563, 2.958, 0.425], [9.58, 11.43, 5.493], [3.204, 3.909, 10.082], [7.302, 9.745, 6.957], [11.277, 7.366, 4.324], [1.855, 11.302, 1.675], [6.667, 11.687, 4.667]], "Ba": [[6.137, 5.433, 9.966], [1.768, 3.455, 6.766], [4.871, 11.61, 0.955], [5.858, 3.012, 7.219], [8.777, 0.315, 1.938], [10.032, 10.822, 9.001], [10.179, 8.663, 0.853], [2.617, 11.737, 9.123], [8.936, 3.809, 4.229], [2.115, 3.197, 1.91], [3.379, 7.099, 8.704], [9.472, 4.606, 8.839], [3.488, 11.085, 4.54], [5.251, 5.669, 3.24], [2.683, 7.799, 1.064]], "O": [[10.735, 3.945, 1.904], [10.066, 7.763, 8.118], [2.811, 0.888, 2.239], [6.954, 6.44, 5.018], [2.658, 5.952, 2.71], [9.576, 7.143, 5.048], [4.957, 7.764, 10.793], [5.242, 7.332, 6.85], [9.504, 5.73, 0.474], [8.222, 0.644, 5.005], [7.124, 5.47, 7.5], [4.158, 3.592, 11.517], [0.263, 11.09, 2.331], [6.759, 9.81, 11.255], [2.253, 5.368, 10.493], [5.48, 1.274, 4.515], [10.536, 6.479, 2.835], [0.322, 6.027, 0.742], [11.245, 8.743, 10.279], [4.877, 8.487, 4.174], [6.572, 4.716, 0.659], [2.807, 8.753, 6.326], [1.417, 11.42, 11.678], [6.299, 3.723, 4.722], [0.805, 10.455, 7.622], [9.052, 10.039, 6.513], [2.122, 2.615, 9.576], [4.122, 4.401, 8.653], [0.926, 10.744, 4.875], [5.062, 11.326, 9.903], [11.739, 8.714, 3.239], [10.376, 11.093, 11.687], [11.412, 8.474, 5.868], [5.486, 8.615, 1.489], [7.775, 8.517, 3.145], [10.789, 0.552, 6.374], [1.01, 7.806, 8.232], [2.165, 3.996, 4.351], [7.942, 5.748, 2.768], [9.078, 2.463, 11.507], [3.391, 6.195, 5.212], [7.308, 3.11, 9.352], [11.403, 3.269, 8.168], [11.642, 0.964, 10.023], [7.14, 10.025, 8.646], [7.705, 0.278, 10.136], [11.355, 6.158, 9.69], [10.124, 10.711, 3.988], [7.745, 8.023, 6.85], [5.02, 3.04, 2.439], [2.926, 9.989, 1.986], [6.206, 10.602, 5.945], [7.472, 2.256, 2.905], [6.352, 10.869, 3.114], [6.379, 1.847, 0.171], [11.52, 1.575, 0.872], [7.372, 7.304, 0.137], [2.099, 0.963, 6.617], [0.778, 6.212, 4.74], [11.603, 3.729, 10.926]], "Si": [[2.186, 5.611, 4.229], [6.587, 10.843, 9.92], [6.752, 6.743, 6.584], [10.728, 5.549, 1.561], [11.651, 0.325, 11.561], [11.661, 10.279, 3.673], [6.057, 2.542, 3.636], [11.363, 7.672, 9.098], [6.12, 8.355, 0.009]]}}, "structure_relaxed_by_dft": {"cubic_cell_side_angstrom": 11.708, "positions_angstrom": {"Al": [[7.632, 1.978, 10.666], [5.575, 3.227, 0.751], [0.574, 5.335, 10.807], [1.108, 8.837, 6.776], [9.639, 8.271, 6.456], [8.254, 6.956, 3.902], [0.442, 2.595, 9.501], [6.138, 9.058, 3.137], [0.63, 11.707, 6.415], [7.876, 5.765, 1.045], [4.053, 7.674, 5.525], [10.574, 2.952, 0.408], [9.41, 11.58, 5.639], [3.247, 3.882, 10.051], [7.24, 9.688, 6.941], [11.19, 7.544, 4.253], [1.794, 11.24, 1.682], [6.564, 11.672, 4.778]], "Ba": [[6.198, 5.409, 9.921], [2.031, 3.449, 6.737], [4.814, 11.533, 1.018], [6.031, 2.886, 7.198], [8.57, 0.229, 1.642], [10.019, 10.778, 8.954], [10.099, 8.628, 0.772], [2.626, 11.653, 9.104], [8.934, 3.591, 4.144], [2.087, 3.155, 1.936], [3.402, 7.065, 8.689], [9.55, 4.607, 8.626], [3.383, 10.949, 4.555], [5.318, 5.623, 3.196], [2.738, 7.699, 1.033]], "O": [[10.742, 3.942, 1.892], [10.041, 7.832, 8.126], [2.814, 0.82, 2.248], [6.982, 6.36, 4.99], [2.818, 5.766, 2.618], [9.577, 7.097, 5.058], [4.981, 7.757, 10.787], [5.237, 7.216, 6.817], [9.527, 5.717, 0.449], [7.94, 0.795, 5.516], [7.174, 5.397, 7.46], [4.164, 3.61, 11.509], [0.168, 11.224, 2.277], [6.847, 9.767, 11.261], [2.247, 5.331, 10.389], [5.315, 1.232, 4.56], [10.549, 6.551, 2.779], [0.39, 5.972, 0.727], [11.351, 8.751, 10.253], [4.861, 8.369, 4.146], [6.61, 4.642, 0.662], [2.806, 8.663, 6.275], [1.451, 11.344, 11.626], [6.281, 3.655, 4.7], [0.853, 10.388, 7.581], [8.964, 10.015, 6.423], [2.193, 2.558, 9.585], [4.202, 4.348, 8.639], [0.745, 10.881, 4.827], [5.07, 11.252, 9.964], [11.138, 9.008, 3.254], [10.38, 11.094, 11.591], [11.353, 8.51, 5.861], [5.476, 8.673, 1.5], [7.747, 8.4, 3.122], [10.688, 0.545, 6.59], [1.021, 7.709, 8.164], [1.678, 4.149, 4.34], [8.028, 5.615, 2.77], [9.056, 2.36, 11.628], [3.405, 6.051, 5.167], [7.435, 3.12, 9.362], [11.573, 3.329, 8.06], [11.677, 0.948, 9.917], [7.124, 9.996, 8.632], [7.722, 0.273, 10.145], [11.283, 6.167, 9.682], [9.932, 11.276, 3.986], [7.723, 7.973, 6.845], [5.0, 2.977, 2.435], [2.772, 9.867, 2.053], [6.064, 10.479, 5.96], [7.388, 2.0, 2.999], [6.351, 10.82, 3.211], [6.363, 1.801, 0.173], [11.633, 1.626, 0.764], [7.363, 7.255, 0.212], [2.085, 0.942, 6.626], [1.021, 6.767, 4.386], [11.532, 3.716, 10.808]], "Si": [[2.16, 5.679, 4.115], [6.608, 10.797, 9.933], [6.765, 6.668, 6.55], [10.744, 5.552, 1.554], [11.676, 0.333, 11.471], [11.372, 10.566, 3.643], [5.974, 2.447, 3.663], [11.361, 7.671, 9.073], [6.143, 8.337, 0.051]]}}, "run_times": ["melt and quench on the learned potential PET-MAD-S 1.6 (with VASP's single points, to correct its pressure), 6 runs (98 to 105 atoms): 4,172 to 11,579 s each on 4 vCPUs (AMD EPYC, Intel Xeon).", "r²SCAN+rVV10 relaxation in VASP, 6 runs (98 to 105 atoms): 538 to 1,623 s each on 16 vCPUs (AMD EPYC, Intel Xeon).", "r²SCAN response to a field in VASP, 4 runs (98 to 105 atoms): 1,173 to 1,836 s each on 16 vCPUs (AMD EPYC).", "r²SCAN+rVV10 force constants in VASP, 4 runs (98 to 105 atoms): 520 to 1,247 s each on 16 vCPUs (AMD EPYC, Intel Xeon).", "r²SCAN+rVV10 elastic constants in VASP, 5 runs (98 to 105 atoms): 836 to 1,800 s each on 16 vCPUs (AMD EPYC, Intel Xeon).", "HSE06 levels in VASP, 4 runs (98 to 105 atoms): 184 to 355 s each on 16 vCPUs (AMD EPYC, Intel Xeon).", "r²SCAN optical spectrum in VASP, 4 runs (98 to 105 atoms): 561 to 1,438 s each on 16 vCPUs (AMD EPYC, Intel Xeon).", "r²SCAN+rVV10 elastic constants in VASP, with no result: 815 s on 16 vCPUs (Intel Xeon)."]}